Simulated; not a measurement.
{"formula": "TaNb4C4", "space_group": "I4/m", "property": "relaxed structure and formation energy", "method": {"name": "r²SCAN", "program": "dft", "known_error": "On alloys and other crystals with few anions or none in our tests, it missed measured formation enthalpies by 0.05 eV per atom and volumes by 1.5% on average. Its competing phases and elements may have used any of our builds. Put on one zero, their energies agreed within 0.13 meV per atom in nine of ten, but about one magnetic run in fifty ended in another state."}, "notes": ["A learned potential took the relaxation's first steps, and DFT finished it. No distortion of lower symmetry was looked for, except any that an order of spins or orbitals brings, so the crystal may be unstable against one.", "The values with spin–orbit coupling rest on a further run, with no atom moved. All the others leave it out.", "The hull is built from a list of measured and predicted phases of these elements, in the same method. Most of those were relaxed by a learned potential and then loosely by DFT, which in a few left the potential's cell as it was.", "In our tests the cohesive energies of 22 transition metals missed by 0.4 eV per atom on average, and a compound carries its elements' errors in proportion.", "The states at the Fermi level are averaged over about 0.1 eV.", "The formation energy is relative to bcc Ta, bcc Nb and graphite.", "Our list of phases has no other structure of this formula, so none was compared."], "structure": {"cell": {"a": 6.998, "c": 4.515}, "sites": [["Ta", "2a", 0, 0, 0], ["Nb", "8h", 0.1918, 0.392, 0], ["C", "8h", 0.097, 0.7013, 0]], "relaxed_in": "r²SCAN", "before_relaxation": {"source": "a calculated one from the Alexandria database", "space_group": "I4/m", "cell": {"a": 7.037, "c": 4.535}, "sites": [["Ta", "2a", 0, 0, 0], ["Nb", "8h", 0.1919, 0.3923, 0], ["C", "8h", 0.0972, 0.7018, 0]]}}, "values": {"formation_energy_eV_per_atom": -0.661, "energy_above_hull_meV_per_atom": 42, "cohesive_energy_eV_per_atom": 7.79, "band_gap_eV": 0.0, "states_at_fermi_level_per_eV_per_atom": 0.34, "unenhanced_sommerfeld_coefficient_mJ_per_K2_per_mol_of_atoms": 0.8, "density_g_per_cm3": 9.02, "volume_Å3_per_atom": 12.29, "magnetic_order": "none", "formation_energy_with_spin_orbit_eV_per_atom": -0.661, "band_gap_with_spin_orbit_eV": 0.0, "states_at_fermi_level_with_spin_orbit_per_eV_per_atom": 0.34, "dimensions_of_bonding": 3, "is_polar": false, "nearest_neighbours_Å": {"Nb–C": 2.12, "Ta–C": 2.2}, "neighbours": {"Ta": "4 C at 2.20 Å and 12 Nb (4 at 3.05 and 8 at 3.21 Å)", "Nb": "5 C (1 at 2.12, 1 at 2.20 and 3 at 2.26 Å), 3 Ta (1 at 3.05 and 2 at 3.21 Å) and 9 Nb at 3.08 to 3.23 Å", "C": "5 Nb (1 at 2.12, 1 at 2.20 and 3 at 2.26 Å) and 1 Ta at 2.20 Å"}, "lowest_mixture_of_other_formulas": [{"formula": "Nb6C5", "space_group": "P3_112", "share_of_atoms": 0.815, "formation_energy_eV_per_atom": -0.702, "structure_is_by_analogy": true}, {"formula": "Ta4C3", "space_group": "R-3m", "share_of_atoms": 0.13, "formation_energy_eV_per_atom": -0.715, "structure_is_from": "our own calculations"}, {"formula": "Ta2C", "space_group": "P-3m1", "share_of_atoms": 0.056, "formation_energy_eV_per_atom": -0.698, "structure_is_from": "the Materials Project"}], "energy_above_that_mixture_meV_per_atom": 42}, "notes_on_the_results": {"notes": ["Through its 4 C, Ta shares edges with 4 Nb, and corners with 12 Nb. Through its 5 C, Nb shares edges with 1 Ta and 7 Nb, and corners with 3 Ta and 6 Nb (Nb–C–Nb 93 to 178°).", "No lower state came from starting with parallel spins."]}, "run_times": {"relaxation_and_ground_state": ["The learned potential PET-MAD, first guess at the structure, which DFT may not use (9 atoms): 10 s on 4 vCPUs (AMD EPYC).", "r²SCAN single point, 5 runs (9 atoms): from 9 s (320 k-points, light settings) to 18 s (864 k-points) on 4 vCPUs (AMD EPYC), summing to 64 s.", "r²SCAN relaxation, 2 runs (9 atoms): 9 s (320 k-points, 6 steps) and 9 s (864 k-points, 3 steps) on 16 vCPUs (AMD EPYC).", "r²SCAN single point with band energies (9 atoms, 384 k-points, bands at 282 k-points): 9 s on 16 vCPUs (AMD EPYC).", "r²SCAN single point with density of states (9 atoms, 7×7×7 k-mesh, 14×14×14 k-mesh for the density of states): 7 s on 16 vCPUs (AMD EPYC).", "r²SCAN+SOC single point with density of states (9 atoms, 7×7×7 k-mesh, 14×14×14 k-mesh for the density of states): 37 s on 16 vCPUs (AMD EPYC).", "Together these used 24 vCPU-minutes."]}}